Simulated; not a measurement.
{"formula": "Ag2HgGeS4", "space_group": "Pc", "property": "elastic stiffness", "method": {"name": "r²SCAN, from the stresses under strains of about 1% with the atoms relaxed, at 0 K", "program": "dft", "known_error": "In our tests of r²SCAN on semiconductors and insulators without moments, the bulk modulus was typically 6% from the measured one (167 crystals), and the shear modulus 4%, mostly too high (57)."}, "notes": ["The constants are the independent ones, in Voigt's notation, with x along a and y in the plane of a and b.", "The first three moduli are a polycrystal's, as Hill's means of Reuss's and Voigt's bounds, and they give the sound speeds and the Debye temperature. The hydrostatic bulk modulus is a single crystal's, in the limit of zero pressure. The minimum conductivity is Cahill's estimate of what vibrations alone would carry in the same solid fully disordered, at high temperature, and isn't the crystal's.", "An elastically stable crystal can still have unstable vibrations.", "The values leave out spin–orbit coupling.", "The remaining notes are on the crystal's structure and ground state.", "r²SCAN puts Cu's and Ag's filled d levels too high, so such a compound's gap is typically 0.6 to 1.1 eV too narrow, and can close."], "values": {"bulk_modulus_GPa": 56.8, "shear_modulus_GPa": 15.0, "young_modulus_GPa": 41.4, "poisson_ratio": 0.38, "elastically_stable": true, "elastic_constants_GPa": {"C11": 93.6, "C12": 46.1, "C13": 41.8, "C22": 77.5, "C23": 47.0, "C33": 73.0, "C44": 13.1, "C55": 14.3, "C66": 12.9, "C15": 1.0, "C25": 0.1, "C35": 0.7, "C46": -0.4}, "density_g_per_cm3": 5.53, "hydrostatic_bulk_modulus_GPa": 56.5, "bulk_modulus_bounds_GPa": [56.5, 57.1], "shear_modulus_bounds_GPa": [14.7, 15.3], "universal_anisotropy_index": 0.23, "bulk_over_shear_modulus": 3.78, "young_moduli_along_x_y_z_GPa": [61.8, 41.9, 41.6], "linear_compressibilities_along_x_y_z_per_TPa": [4.58, 5.67, 7.43], "longitudinal_sound_speed_km_per_s": 3.73, "transverse_sound_speed_km_per_s": 1.65, "mean_sound_speed_km_per_s": 1.86, "debye_temperature_K": 194, "minimum_lattice_thermal_conductivity_W_per_m_K": 0.48}, "measured": ["Measured on Ag2HgGeS4 (orthorhombic): density 5.629 g/cm³ (calculated from X-ray cell).", "Measured on Ag2HgGeS4 (orthorhombic): density 5.629 g/cm³ (X-ray density)."], "structure": {"cell": {"a": 6.661, "b": 6.928, "c": 10.405, "beta": 129.46}, "sites": [["Ag", "2a", 0, 0.1512, 0], ["Ag", "2a", 0.2283, 0.317, 0.7537], ["Hg", "2a", 0.7211, 0.3116, 0.2383], ["Ge", "2a", 0.491, 0.1822, 0.4975], ["S", "2a", 0.1596, 0.1835, 0.5001], ["S", "2a", 0.3676, 0.3322, 0.267], ["S", "2a", 0.6081, 0.1179, 0.9922], ["S", "2a", 0.8278, 0.3295, 0.7285]], "relaxed_in": "r²SCAN", "starting_structure": "a calculated one from the Materials Project"}, "ground_state": {"method": "r²SCAN", "program": "dft", "energy_above_hull_meV_per_atom": 0, "magnetic_order": "none"}, "run_times": {"this_property": ["r²SCAN relaxation in a fixed cell for the elastic constants, 9 runs (16 atoms, 150 k-points): from 30 s (3 steps) to 89 s (5 steps) on 16 vCPUs (AMD EPYC), summing to 9.3 min.", "r²SCAN single point for the elastic constants (16 atoms, 150 k-points): 17 s on 16 vCPUs (AMD EPYC).", "Together these used 2.6 vCPU-hours."]}}